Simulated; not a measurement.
{"material": "amorphous Si₃₀Ge₂₀Se₃₁Te₁₉", "nominal_atomic_percent": {"Ge": 20.0, "Se": 31.0, "Si": 30.0, "Te": 19.0}, "how_its_cells_were_made": "A learned potential (a NEP) cooled 6 melts of about 100 atoms (starting temperature 1200 K) at 0.7 K/ps, under 0.3 GPa, and another, PET-MAD, annealed them. VASP, in r²SCAN+rVV10 without spin, then relaxed each glass's atoms and volume at 0 K. The melts were cooled under a load, which was chosen to bring six trial glasses near their measured densities. So fast a quench leaves more disorder than a real glass has, and the composition may really crystallise or unmix.", "cell": "Number 6 of 6. One cell's values scatter about the glass's.", "atoms_in_the_cell": {"Ge": 20, "Se": 31, "Si": 30, "Te": 19}, "structure": {"method": "A learned potential's quench, last relaxed in r²SCAN+rVV10 by our DFT code.", "cubic_cell_side_angstrom": 14.154, "positions_angstrom": {"Ge": [[9.94, 2.98, 3.82], [0.12, 7.9, 11.61], [12.27, 3.97, 3.32], [11.17, 9.95, 12.59], [3.91, 9.13, 13.59], [2.19, 11.18, 8.47], [7.5, 2.08, 12.67], [9.43, 8.08, 12.52], [13.09, 0.24, 2.47], [10.1, 7.0, 10.3], [7.49, 12.78, 12.31], [11.08, 7.41, 4.39], [6.1, 9.85, 7.71], [13.21, 12.68, 5.46], [9.11, 6.52, 0.27], [4.35, 8.02, 8.09], [5.96, 3.59, 9.24], [3.62, 3.43, 10.11], [10.37, 7.82, 2.02], [12.27, 3.76, 0.91]], "Se": [[10.2, 10.26, 1.8], [5.86, 6.09, 2.95], [3.33, 1.36, 11.37], [5.75, 2.34, 2.03], [13.62, 11.32, 0.2], [0.29, 1.33, 13.07], [1.98, 13.55, 9.05], [4.29, 7.5, 10.44], [9.74, 12.58, 7.56], [6.03, 13.03, 1.34], [13.68, 11.3, 7.63], [7.73, 11.9, 4.73], [2.44, 2.87, 8.03], [9.62, 6.06, 5.7], [12.58, 7.79, 1.0], [7.23, 9.12, 12.41], [0.69, 6.04, 10.04], [1.47, 10.08, 10.82], [6.61, 9.59, 2.14], [1.37, 13.44, 5.07], [2.31, 7.49, 0.05], [8.89, 3.06, 1.6], [8.87, 0.04, 13.93], [13.21, 12.85, 10.98], [2.84, 12.51, 13.46], [2.6, 3.98, 0.61], [2.95, 0.73, 2.25], [9.25, 3.92, 8.55], [3.57, 3.36, 4.61], [13.7, 5.07, 13.67], [6.84, 8.56, 5.53]], "Si": [[5.52, 5.14, 13.32], [12.45, 9.98, 1.62], [1.51, 6.06, 6.11], [11.07, 13.62, 10.93], [3.68, 9.55, 11.22], [5.59, 3.9, 3.65], [13.93, 13.22, 8.84], [5.9, 11.81, 6.1], [5.01, 11.22, 2.26], [3.23, 5.69, 13.18], [3.21, 4.48, 6.62], [12.59, 1.39, 0.32], [4.12, 14.0, 0.47], [8.81, 8.07, 6.45], [12.98, 5.94, 4.46], [1.08, 11.36, 1.89], [0.99, 3.48, 12.99], [1.18, 13.53, 2.77], [10.79, 0.86, 12.92], [5.0, 1.3, 12.98], [2.05, 4.77, 11.33], [8.77, 1.78, 8.56], [8.82, 13.64, 5.72], [10.56, 0.27, 8.72], [7.44, 1.14, 6.65], [10.13, 4.32, 0.17], [3.13, 10.84, 0.88], [6.13, 8.55, 0.17], [4.77, 3.16, 0.14], [6.71, 6.35, 0.77]], "Te": [[2.04, 8.36, 6.96], [13.93, 2.2, 4.04], [9.55, 11.57, 11.01], [5.23, 14.14, 6.95], [7.04, 4.93, 11.31], [4.97, 11.33, 10.03], [10.33, 3.22, 11.99], [10.84, 9.52, 5.88], [7.43, 3.41, 5.4], [12.09, 8.85, 10.2], [8.09, 8.08, 8.87], [4.02, 11.05, 4.57], [1.13, 6.42, 3.63], [7.15, 0.73, 10.35], [13.35, 5.35, 6.88], [5.36, 5.66, 7.35], [13.87, 10.24, 3.76], [12.76, 1.04, 7.76], [10.42, 0.36, 3.97]]}}, "density": {"method": "The volume that VASP's r²SCAN+rVV10 gave after the learned potential's quench.", "known_error": "It was about 4% under the measured density in 32 chalcogenide glasses and films.", "g_per_cm3": 4.2}, "thermal_conductivity": {"method": "Calculated by the harmonic theory of Allen and Feldman, in r²SCAN+rVV10 without spin, by our plane-wave PAW DFT code. That relaxed the cell's atoms again at its volume, to 0.003 eV/Å, and found its force constants by perturbation theory, at 300 eV and Γ. They were interpolated to 4×4×4 wavevectors. The long-ranged forces of the Born charges are left out in this cell, where the filled and empty levels at that k-point, which may be a defect's, lie within 0.5 eV, and the levels there are smeared by 0.05 eV. A mode's diffusivity sums its couplings to the others by the heat flux, and we gave that sum's delta function a Gaussian's standard deviation of 0.46 meV, which is four spacings of the lower half of the modes. The modes have Bose–Einstein statistics, and the structure is frozen at every temperature. Anharmonicity, the long free paths of sound waves, any electrons' heat and a film's interfaces are left out.", "known_error": "It usually reads low, and it failed its check on changes. For about 35 chalcogenide glasses and films at room temperature, it gave a median of about 0.75 of the measured value, and 0.6 to 1.15 for eight in ten. Most bulk selenides read about 0.7, as did Ge₂Sb₂Te₅, the best-measured film, while one laboratory's films and two Te-rich glasses mostly read high. It followed the changes among bulk Ge–Ga–Se glasses, but among like tellurides it did worse than assuming none. Other temperatures are unchecked, and many such glasses soften or crystallise below 600 K.", "at_300_k_w_per_m_k": 0.176, "along_x_y_and_z_at_300_k_w_per_m_k": [0.182, 0.169, 0.176], "by_temperature_w_per_m_k": {"100 K": 0.155, "150 K": 0.166, "200 K": 0.171, "250 K": 0.174, "300 K": 0.176, "400 K": 0.177, "500 K": 0.178, "600 K": 0.179}}, "run_times": ["r²SCAN+rVV10 relaxation, perturbation theory and Allen–Feldman sums in our DFT code (100 atoms): 728 s on 16 vCPUs (AMD EPYC)."]}